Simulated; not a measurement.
{"formula": "Cs3Ag2NpBr9", "space_group": "P-3m1", "property": "magnetic ground state among collinear orders", "method": {"name": "r²SCAN+U (U = 1 eV on Np)", "program": "dft", "known_error": "Our tests don't give its error for the magnetic order of a compound of Np or Pu, and it can choose the wrong order, or give one to a crystal that really has none."}, "notes": ["The moments are spins alone, and a site's is that within a sphere whose radius is about 0.4 of its atom's shortest bond.", "The values with spin–orbit coupling rest on a further run, with no atom moved and the spins started along c. All the others leave it out. A small change in an actinide's spin doesn't show that the coupling matters little.", "The moments on neptunium are the spins alone, without the orbital moment, which opposes the spin and is usually as large or larger. The real moments on neptunium, and their order, may be quite different, or they may vanish.", "With spin–orbit coupling a gap in r²SCAN+U is usually too narrow, so it needn't be nearer the real one than the gap without.", "The nearest spins form triangles, whose three spins can't all be opposed. So a non-collinear order, which this search leaves out, may be lower."], "caution": "Some of these results are doubtful; see the notes after them.", "values": {"magnetic_order": "antiferromagnetic", "kind_of_order_is_decided_in_this_method": true, "net_moment_μB_per_formula_unit": 0.0, "site_moments_μB": {"Np": [3.07, -3.07]}, "with_spin_orbit": {"sizes_of_spin_moments_μB": {"Np": 2.91}}, "without_it_on_the_same_k_points": {"sizes_of_spin_moments_μB": {"Np": 3.07}}, "list_of_orders": [{"order": "the ground state's order (spins opposed in 2/3 of the Np–Np pairs at 7.98 Å and all at 9.84 Å)", "energy_meV_per_magnetic_atom": -3.1}, {"order": "spins opposed in 2/3 of the Np–Np pairs at 7.98 Å and none at 9.84 Å", "energy_meV_per_magnetic_atom": -2.6}, {"order": "spins opposed in none of the Np–Np pairs at 7.98 Å and all at 9.84 Å", "energy_meV_per_magnetic_atom": -1.0}, {"order": "parallel spins", "energy_meV_per_magnetic_atom": 0}]}, "structure": {"cell": {"a": 7.98, "c": 9.837}, "sites": [["Cs", "1a", 0, 0, 0], ["Cs", "2d", "1/3", "2/3", 0.2929], ["Ag", "2d", "1/3", "2/3", 0.8539], ["Np", "1b", 0, 0, 0.5], ["Br", "3e", 0.5, 0, 0], ["Br", "6i", 0.1649, 0.8351, 0.6617]], "relaxed_in": "r²SCAN+U (U = 1 eV on Np)", "starting_structure": "a calculated one from the Alexandria database"}, "ground_state": {"method": "r²SCAN+U", "program": "dft", "energy_above_hull_meV_per_atom": 25}, "notes_on_the_results": {"notes": ["By their coarse meshes of k-points, the list's energies can be several meV off.", "Spins are opposed in 2/3 of the Np–Np pairs at 7.98 Å and in all at 9.84 Å. The spins form alternating (011) layers, 5.7 Å apart. With its spins parallel, the net moment is 3.00 μB per formula unit, which counts the spin outside the spheres too.", "This is the lowest state found from four collinear starts. The list's distances and energies, per Np, are from rougher runs with fewer k-points, on the structure relaxed from parallel spins. With the full k-points, and relaxed only where that promised a gain, this state lies 3.1 meV per Np below parallel spins. Relaxing this order promised next to no gain, so its structure is the one to which the parallel start relaxed.", "The electrons with a U may settle in several states, and this is the lowest that a search found in this cell.", "The ground state's band edges weren't searched for again with spin–orbit coupling, so its gap with that may be too wide."]}}